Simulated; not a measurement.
{"formula": "LaFe8Si5", "space_group": "I4/mcm", "property": "magnetocrystalline anisotropy and orbital moments", "method": {"name": "r²SCAN with spin–orbit coupling, in the projected form, by second variation, summed by tetrahedra, without the spins' canting", "program": "dft", "known_error": "On 20 ferromagnetic metals in our tests, given their measured structures and orders, it had the measured easy direction for 16 and the anisotropy constant within a factor of two for 10, but another order can reverse its sign. r²SCAN has no unique form for spins that can tilt. On 60 random magnets with small cells, in the DFT code but with smearing, older PAW data and coarser k-meshes, the spin–orbit part in its multicollinear form, which we trust less, differed from the projected form's by a median of 21%, and had the other sign for 6."}, "notes": ["The anisotropy is for 0 K, and includes the dipolar energy. We haven't tested the orbital moments against measurements.", "An element's sites are numbered as they come in the structure.", "The remaining notes are on the crystal's structure and ground state.", "r²SCAN puts the magnetic metals Cr, Fe and Co too low in energy beside many of their compounds, so one that has been made can seem unstable, most of all where that element is among its competing phases.", "r²SCAN can give a metal moments that are too large, or that the real one lacks, and can choose the wrong order."], "values": {"anisotropy_constant_MJ_per_m3": -0.84, "anisotropy_energy_meV_per_magnetic_atom": -0.12, "easy_plane_at_right_angles_to": "c", "direction_is_clear_of_the_k_point_error": true, "field_that_turns_it_out_of_the_plane_T": 1.8, "spin_magnetisation_T": 1.15, "orbital_moments_μB": {"spins along c": {"La": -0.016, "Fe1": 0.052, "Fe2": 0.059, "Si1": -0.002, "Si2": -0.002}, "spins along a": {"La": -0.016, "Fe1": 0.059, "Fe2": 0.06, "Si1": -0.002, "Si2": -0.002}}}, "structure": {"cell": {"a": 8.034, "c": 11.635}, "sites": [["La", "4a", 0, 0, 0.25], ["Fe", "16k", 0.0631, 0.2053, 0], ["Fe", "16l", 0.1105, 0.6105, 0.3246], ["Si", "4d", 0, 0.5, 0], ["Si", "16l", 0.1839, 0.6839, 0.1236]], "relaxed_in": "r²SCAN", "starting_structure": "a calculated one from the Materials Project"}, "ground_state": {"method": "r²SCAN", "program": "dft", "energy_above_hull_meV_per_atom": 13, "magnetic_order": "ferromagnetic"}, "notes_on_the_results": {"notes": ["Spin–orbit coupling is added to the collinear state by second variation. In r²SCAN the spin moments within atomic spheres are La −0.17, Fe1 2.52, Fe2 2.45, Si1 −0.08, Si2 −0.08 μB.", "The spins lie in the plane at right angles to c. Along c they cost 0.123 meV per magnetic atom more, so K = −0.84 MJ/m³, to within about 0.02 from the k-points and how they are summed.", "In meV per magnetic atom, the energy along a less that along c is made of −0.114 from spin–orbit coupling in second variation with smearing, −0.007 from removing the smearing and −0.002 from the dipolar fields between the atoms (without a sample's shape). Half the change in each element's spin–orbit energy is La −0.015, Fe −0.100, Si +0.001. That splits what two elements cause together equally between them, and would add up to the first part if second order were exact.", "Orbital moments are means over a site's atoms, projected on orthogonalised (Löwdin) atomic orbitals, in second variation, and positive where parallel to the atom's spin.", "As a magnet it has no easy axis, and so no magnetic hardness.", "The dipolar part is summed over the spin density of the run without spin–orbit coupling. It leaves out each atom's field on itself, taking an atom to be all the points that lie nearest to it. With touching spheres as the atoms, it would be −0.003 meV per magnetic atom, in place of −0.002.", "In its projected form, r²SCAN sees the spin density only along the direction that is being tested, so a tilt of the spins away from that direction has no exchange field. Symmetry lets the spins cant when they lie along some of these directions. The projected form leaves out the energy of that canting, which can exceed the whole anisotropy, and reverse its sign.", "The finest k-mesh has 1,000 points. The directions' energies are summed on it by tetrahedra, which have no smearing but converge more slowly with the k-mesh. The density, the spin and orbital moments and the elements' shares have a Gaussian smearing of 0.1 eV. The PAW data and the cutoff, of 561 eV, are the defaults of the DFT code."]}, "run_times": {"this_property": ["r²SCAN single point (28 atoms, 5×5×5 k-mesh, spin-polarised): 50 s on 8 vCPUs (Intel Xeon).", "NumPy and SciPy, dipolar sum over the spin density: 24 s on 8 vCPUs (Intel Xeon).", "r²SCAN single point with force-theorem magnetic anisotropy, continued from the converged state (28 atoms, 5×5×5 k-mesh, 10×10×10 k-mesh for the non-self-consistent bands, spin-polarised): 10 min on 8 vCPUs (Intel Xeon).", "Together these used 94 vCPU-minutes."]}}